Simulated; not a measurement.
{"formula": "Sr2(CN2)F2", "space_group": "P-3m1", "property": "elastic stiffness", "method": {"name": "r²SCAN, from the stresses under strains of about 1% with the atoms relaxed, at 0 K", "program": "dft", "known_error": "In our tests of r²SCAN on semiconductors and insulators without moments, the bulk modulus was typically 6% from the measured one (167 crystals), and the shear modulus 4%, mostly too high (57)."}, "notes": ["The constants are the independent ones, in Voigt's notation, with x along a and y in the plane of a and b.", "The first three moduli are a polycrystal's, as Hill's means of Reuss's and Voigt's bounds, and they give the sound speeds and the Debye temperature. The hydrostatic bulk modulus is a single crystal's, in the limit of zero pressure. The minimum conductivity is Cahill's estimate of what vibrations alone would carry in the same solid fully disordered, at high temperature, and isn't the crystal's.", "An elastically stable crystal can still have unstable vibrations.", "The remaining notes are on the crystal's structure and ground state.", "The gap in r²SCAN is typically 20 to 30% too narrow, by our tests."], "caution": "Some of these results are doubtful; see the notes after them.", "structure": {"cell": {"a": 4.032, "c": 8.355}, "sites": [["Sr", "2d", "1/3", "2/3", 0.2963], ["C", "1a", 0, 0, 0], ["N", "2c", 0, 0, 0.1472], ["F", "2d", "1/3", "2/3", 0.5962]], "relaxed_in": "r²SCAN", "starting_structure": "a calculated one, made by putting other elements into a structure from the Materials Project or the Crystallography Open Database and relaxing it with the learned potential PET-OMat"}, "values": {"bulk_modulus_GPa": 67.1, "shear_modulus_GPa": 13.8, "young_modulus_GPa": 38.7, "poisson_ratio": 0.4, "elastically_stable": true, "elastic_constants_GPa": {"C11": 98.7, "C12": 42.9, "C13": 50.2, "C33": 126, "C44": 4.2, "C14": -1.8}, "density_g_per_cm3": 3.57, "hydrostatic_bulk_modulus_GPa": 66.4, "bulk_modulus_bounds_GPa": [66.4, 67.7], "shear_modulus_bounds_GPa": [8.3, 19.2], "universal_anisotropy_index": 6.6, "bulk_over_shear_modulus": 4.87, "young_moduli_along_x_y_z_GPa": [70.7, 70.7, 90.1], "linear_compressibilities_along_x_y_z_per_TPa": [5.92, 5.92, 3.23], "longitudinal_sound_speed_km_per_s": 4.89, "transverse_sound_speed_km_per_s": 1.96, "mean_sound_speed_km_per_s": 2.22, "debye_temperature_K": 258, "minimum_lattice_thermal_conductivity_W_per_m_K": 0.75}, "ground_state": {"method": "r²SCAN", "program": "dft", "energy_above_hull_meV_per_atom": 7, "magnetic_order": "none"}, "notes_on_the_results": {"notes": ["The crystal is so anisotropic that its polycrystal's shear modulus, and what follows from that, is only a rough guide."]}, "run_times": {"this_property": ["r²SCAN relaxation in a fixed cell for the elastic constants, 4 runs (7 atoms, 196 k-points): from 6 s (4 steps) to 11 s (5 steps) on 16 vCPUs (AMD EPYC), summing to 34 s.", "r²SCAN relaxation in a fixed cell for the elastic constants (7 atoms, 196 k-points, 2 steps): 8 s on 4 vCPUs (AMD EPYC).", "Together these used 9.6 vCPU-minutes."]}}